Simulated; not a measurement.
{"series": "Loss of X from Ge(OH)X3 as a radical, in the gas", "what_changes": "the ligand X", "about": "These values are gathered from the members' own records, and the series may have further members that aren't given here. A pair of members is compared in the methods that have both. The methods disagree on it if two put it in opposite orders, each by more than any stated margin, and it's otherwise too close to tell if one is within that margin. Signs are counted likewise. A percentage is null where the mean size is within the margin. Agreement between methods doesn't show that they're right.", "quantities": [{"quantity": "the reaction's enthalpy at 298 K, in kJ/mol", "methods_and_checks": ["Single points, in Gaussian bases, on PBE0-D3(BJ) structures, with shared vibrational and spin–orbit terms. CCSD(T) is in a triple-zeta basis, with MP2's correction to quadruple zeta. A member may never have been made. The check that follows covers only the members that are marked as within it. On 36 measured main-group bond enthalpies (nearly all to H, halogens or alkyls, and none of them to Ga or In), ωB97M-V is off by a mean of 10 kJ/mol (3.1%), and passes the marks that were set beforehand."], "members": [{"member": "GeH3(OH) (X = H)", "note": "It's within the check.", "ωB97M-V": 343.0, "PBE0-D3(BJ)": 333.0, "r²SCAN-D4": 333.2, "ωB97M(2)": 349.2, "CCSD(T)": 352.2}, {"member": "GeMe3(OH) (X = Me)", "note": "It's within the check.", "ωB97M-V": 333.6, "PBE0-D3(BJ)": 325.0, "r²SCAN-D4": 306.9, "ωB97M(2)": 341.0, "CCSD(T)": 338.4}, {"member": "GeF3(OH) (X = F)", "note": "It's within the check.", "ωB97M-V": 514.5, "PBE0-D3(BJ)": 504.1, "r²SCAN-D4": 509.9, "ωB97M(2)": 522.6, "CCSD(T)": 531.4}, {"member": "GeCl3(OH) (X = Cl)", "note": "It's within the check.", "ωB97M-V": 376.1, "PBE0-D3(BJ)": 371.7, "r²SCAN-D4": 368.4, "ωB97M(2)": 382.7, "CCSD(T)": 380.8}, {"member": "Ge(NMe2)3(OH) (X = NMe2, dimethylamido)", "ωB97M-V": 306.4, "PBE0-D3(BJ)": 286.4, "r²SCAN-D4": 261.4, "ωB97M(2)": 316.7, "CCSD(T)": 319.9}], "agreement": {"margin": 4.0, "all methods": {"on_each_member's_sign": {"agree": 5, "disagree": 0}, "on_each_pair's_order": {"agree": 10, "disagree": 0}}, "PBE0-D3(BJ) against ωB97M-V": {"on_each_member's_sign": {"agree": 5, "disagree": 0}, "on_each_pair's_order": {"agree": 10, "disagree": 0}, "mean_difference": -10.7, "mean_absolute_difference_as_percent_of_the_mean_size": 2.9, "mean_absolute_difference_in_changes_between_members_as_percent_of_their_mean_size": 7.2}, "r²SCAN-D4 against ωB97M-V": {"on_each_member's_sign": {"agree": 5, "disagree": 0}, "on_each_pair's_order": {"agree": 10, "disagree": 0}, "mean_difference": -18.8, "mean_absolute_difference_as_percent_of_the_mean_size": 5.0, "mean_absolute_difference_in_changes_between_members_as_percent_of_their_mean_size": 21.8}, "ωB97M(2) against ωB97M-V": {"on_each_member's_sign": {"agree": 5, "disagree": 0}, "on_each_pair's_order": {"agree": 10, "disagree": 0}, "mean_difference": 7.72, "mean_absolute_difference_as_percent_of_the_mean_size": 2.1, "mean_absolute_difference_in_changes_between_members_as_percent_of_their_mean_size": 2.1}, "CCSD(T) against ωB97M-V": {"on_each_member's_sign": {"agree": 5, "disagree": 0}, "on_each_pair's_order": {"agree": 10, "disagree": 0}, "mean_difference": 9.82, "mean_absolute_difference_as_percent_of_the_mean_size": 2.6, "mean_absolute_difference_in_changes_between_members_as_percent_of_their_mean_size": 7.2}}}, {"quantity": "the length of the bond that breaks, in Å", "methods_and_checks": ["Relaxed in PBE0-D3(BJ), in the DFT code. On 33 measured gas-phase bond lengths, PBE0-D3(BJ) is off by a mean of 0.009 Å (0.5%), and passes the marks that were set beforehand."], "members": [{"member": "GeH3(OH) (X = H)", "PBE0-D3(BJ)": 1.532}, {"member": "GeMe3(OH) (X = Me)", "PBE0-D3(BJ)": 1.946}, {"member": "GeF3(OH) (X = F)", "PBE0-D3(BJ)": 1.698}, {"member": "GeCl3(OH) (X = Cl)", "PBE0-D3(BJ)": 2.121}, {"member": "Ge(NMe2)3(OH) (X = NMe2, dimethylamido)", "PBE0-D3(BJ)": 1.829}]}]}